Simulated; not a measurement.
{"formula": "Mg4Pt15In", "space_group": "P4/mmm", "property": "Bader charges", "method": {"name": "r²SCAN, with Bader's analysis of the density", "program": "our DFT code", "known_error": "In our tests on over 100 crystals, our DFT code's and VASP's mean charges of an element differed by 0.01 e in the median, and by about 0.3 e at most, in perchlorates, where our DFT code's match a calculation with all the electrons."}, "notes": ["Sites are numbered by element in the order of the structure's list, and are given only where an element's atoms differ by 0.05 e or more.", "A Bader charge is not an oxidation state: in a salt it's usually smaller, and in an alloy it also counts how the atoms share the space.", "Our own script averages the atoms' charges, and gives any maximum of the density on a bond between two like atoms of a non-metal or metalloid to those atoms.", "Electrons between the atoms, as in an electride, count as an atom's unless the density has a maximum there.", "The values leave out spin–orbit coupling."], "values": {"mean_charges_e": {"Mg": 1.66, "Pt": -0.52, "In": 1.14}, "charges_of_unlike_sites_e": {"Pt1": -0.44, "Pt2": -0.56, "Pt3": -0.52, "Pt4": -0.55, "Pt5": -0.47, "Pt6": -0.55}, "mean_basin_volumes_Å3": {"Mg": 4.9, "Pt": 18.3, "In": 12.7}}, "structure": {"cell": {"a": 3.944, "c": 19.751}, "sites": [["Mg", "2g", 0, 0, 0.2028], ["Mg", "2g", 0, 0, 0.4009], ["Pt", "1c", 0.5, 0.5, 0], ["Pt", "2e", 0, 0.5, 0.5], ["Pt", "2h", 0.5, 0.5, 0.2032], ["Pt", "2h", 0.5, 0.5, 0.4009], ["Pt", "4i", 0, 0.5, 0.1044], ["Pt", "4i", 0, 0.5, 0.302], ["In", "1a", 0, 0, 0]], "relaxed_in": "r²SCAN", "starting_structure": "a calculated one from the Alexandria database"}, "ground_state": {"method": "r²SCAN", "program": "our DFT code", "energy_above_hull_meV_per_atom": 1, "magnetic_order": "none"}, "run_times": {"this_property": ["Our DFT code, r²SCAN single point with Bader charges (20 atoms, 864 k-points): 87 s on 16 vCPUs (Intel Xeon)."]}}